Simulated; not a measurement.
{"material": "amorphous Al₅₀Si₂₄Zr₁₄Hf₁₂ oxynitride with 9% N", "nominal_atomic_percent": {"Al": 18.69, "Hf": 4.49, "N": 5.64, "O": 56.98, "Si": 8.97, "Zr": 5.23}, "how_its_cells_were_made": "The learned potential PET-MAD-S 1.6 cooled 6 melts of about 100 atoms (starting temperature 3600 to 4000 K) at 80 to 89 K/ps, with its pressure corrected to DFT's, to 45% of their starting temperature, and then to 300 K in a few ps. VASP, in r²SCAN+rVV10 without spin, then relaxed each glass's atoms and volume at 0 K. Springs kept the hot anions from pairing. So fast a quench leaves more disorder than a real glass has, and the composition may really crystallise or unmix.", "cell": "Number 5 of 6. One cell's values scatter about the glass's.", "atoms_in_the_cell": {"Al": 19, "Hf": 4, "N": 5, "O": 57, "Si": 9, "Zr": 5}, "structure": {"method": "A learned potential's quench, last relaxed in r²SCAN+rVV10 by our DFT code.", "cubic_cell_side_angstrom": 10.536, "positions_angstrom": {"Al": [[2.25, 5.27, 8.65], [8.7, 7.88, 2.9], [4.57, 1.95, 0.85], [4.33, 1.56, 5.44], [0.91, 9.46, 3.36], [2.3, 9.55, 5.94], [8.88, 2.99, 3.04], [6.07, 2.92, 3.09], [1.56, 1.44, 1.62], [9.77, 8.13, 8.51], [4.1, 2.28, 8.45], [3.67, 10.51, 3.11], [5.38, 5.91, 6.57], [0.11, 7.07, 1.21], [5.74, 8.64, 1.56], [3.56, 4.27, 4.33], [2.0, 3.03, 6.94], [10.11, 9.89, 0.03], [6.76, 8.43, 6.41]], "Hf": [[2.34, 4.79, 1.15], [10.1, 3.62, 10.27], [4.11, 7.99, 8.61], [10.39, 1.37, 4.81]], "N": [[2.25, 4.59, 3.19], [0.57, 9.78, 5.21], [6.39, 1.96, 1.44], [8.13, 7.79, 9.34], [2.83, 9.34, 7.7]], "O": [[0.87, 0.74, 3.09], [3.22, 3.81, 8.25], [3.45, 5.97, 9.98], [2.62, 1.49, 7.69], [3.83, 5.57, 5.54], [7.22, 8.69, 2.44], [1.17, 4.65, 7.25], [1.09, 5.01, 9.99], [8.68, 6.49, 3.95], [8.2, 2.36, 9.73], [7.51, 3.84, 3.58], [5.21, 10.01, 2.56], [9.11, 0.44, 6.15], [6.76, 6.74, 5.86], [3.94, 1.23, 9.88], [8.57, 1.41, 3.72], [0.13, 5.41, 2.1], [6.57, 6.02, 0.34], [10.37, 10.01, 8.7], [7.69, 10.47, 8.83], [0.1, 2.28, 8.94], [1.91, 6.96, 1.32], [0.08, 6.98, 7.46], [6.37, 9.72, 5.33], [8.75, 9.24, 4.22], [5.6, 1.58, 4.2], [8.81, 6.95, 1.29], [2.72, 6.67, 7.62], [0.59, 5.77, 4.98], [5.17, 1.83, 6.99], [4.59, 7.66, 6.46], [4.93, 4.12, 3.35], [8.67, 8.54, 6.76], [3.07, 8.89, 10.32], [3.19, 2.93, 5.47], [1.07, 0.25, 0.42], [5.35, 6.12, 8.31], [0.04, 8.16, 10.29], [2.39, 7.96, 5.12], [5.99, 8.79, 7.97], [3.32, 1.35, 2.03], [6.12, 4.29, 6.32], [2.52, 9.25, 2.5], [10.31, 3.49, 3.88], [5.74, 3.27, 8.8], [3.35, 0.14, 4.88], [8.73, 0.24, 0.75], [0.57, 2.28, 6.27], [1.21, 3.02, 1.0], [9.04, 2.78, 1.36], [5.88, 9.01, 10.4], [8.9, 5.19, 9.89], [7.82, 2.49, 7.06], [4.06, 3.68, 0.63], [10.41, 8.4, 2.46], [9.17, 4.95, 6.49], [4.4, 7.56, 1.69]], "Si": [[6.35, 2.99, 7.28], [0.08, 5.65, 6.56], [3.18, 6.98, 6.06], [9.46, 9.44, 5.67], [7.92, 1.7, 0.65], [8.09, 6.48, 10.44], [2.98, 8.15, 1.26], [7.02, 9.06, 9.24], [0.67, 4.89, 3.58]], "Zr": [[6.99, 10.44, 3.69], [9.05, 1.27, 8.13], [2.14, 0.07, 9.07], [5.21, 4.97, 9.94], [7.86, 5.24, 5.08]]}}, "density": {"method": "The volume that VASP's r²SCAN+rVV10 gave after the learned potential's quench.", "known_error": "It was 4% from the measured density (root mean square) in 45 oxide glasses and dense films.", "g_per_cm3": 4.14}, "thermal_conductivity": {"method": "Calculated by the harmonic theory of Allen and Feldman, in r²SCAN+rVV10 without spin, by our plane-wave PAW DFT code. That relaxed the cell's atoms again at its volume, to 0.003 eV/Å, and found its force constants by perturbation theory, at 500 eV and Γ. They were interpolated to 4×4×4 wavevectors, with the long-ranged forces of the Born charges. A mode's diffusivity sums its couplings to the others by the heat flux, and we gave that sum's delta function a Gaussian's standard deviation of 1.5 meV, which is four spacings of the lower half of the modes. The modes have Bose–Einstein statistics, and the structure is frozen at every temperature. Anharmonicity, the long free paths of sound waves, any electrons' heat and a film's interfaces are left out.", "known_error": "It usually reads low, and it failed its check on films. For about 55 bulk oxide glasses at room temperature, it gave a median 0.8 of the measured value, and 0.65 to 1.1 for eight in ten. About a quarter of those were measured as diffusivities, which we multiplied by our own heat capacities. For 19 oxide and nitride films the median was 0.8 too, but that range was 0.5 to 1.6, and it predicted the changes between one laboratory's films no better than assuming none. In–Zn and In–Ga–Zn oxides read 0.45 to 0.75, and no oxide of Hf or Zr could be checked. Other temperatures are nearly unchecked, and the cold values can be much lower still, as Si₃N₄'s was at 100 K.", "at_300_k_w_per_m_k": 1.0, "along_x_y_and_z_at_300_k_w_per_m_k": [1.06, 0.949, 0.996], "by_temperature_w_per_m_k": {"100 K": 0.437, "150 K": 0.647, "200 K": 0.803, "250 K": 0.917, "300 K": 1.0, "400 K": 1.11, "500 K": 1.18, "600 K": 1.22}}, "dielectric_response": {"method": "Perturbation theory in r²SCAN+rVV10 by our DFT code, on a shifted 2×2×2 mesh, with the ions' part from the harmonic modes at Γ. One soft mode can dominate that part in a cell.", "known_error": "These weren't themselves checked against measurements. In 356 oxide cells both constants were a median 2% above those of a method in VASP, whose static constant erred by about 25% against measured oxides. That one was 1.6 to 1.8 times too high for five of nine films with much La or Zr, and only 0.4 to 0.6 of the four highest measured constants, those of Nb₂O₅, SrTa₂O₆, LaLuO₃ and a bismuth borate.", "electronic_dielectric_constant": 3.24, "static_dielectric_constant": 10.4, "mean_born_charges_e": {"Al": 2.88, "Hf": 4.41, "N": -2.31, "O": -1.98, "Si": 3.29, "Zr": 4.51}}, "run_times": ["r²SCAN+rVV10 relaxation, perturbation theory with a field and Allen–Feldman sums in our DFT code (99 atoms): 421 s on 16 vCPUs (AMD EPYC)."]}